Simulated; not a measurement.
{"formula": "Ca2Mg2As3", "space_group": "C2/m", "property": "infrared spectrum", "method": {"name": "r²SCAN, from the harmonic vibrations at Γ and the Born charges", "program": "dft", "known_error": "In our tests of r²SCAN on 200 measured infrared and Raman lines of 41 crystals, half of the frequencies were within 1.6% and nine in ten within 7%, soft ones worst, but no intensity was compared with a measurement."}, "notes": ["By symmetry, the optical modes are 14Ag + 7Bg, seen in Raman spectra alone; and 6Au + 12Bu, seen in infrared spectra alone.", "Only a few kinds of bond are examined in naming a mode's motion, so it may also stretch others.", "The lines are at their harmonic, transverse frequencies. Stability away from Γ wasn't calculated. Intensities are areas, averaged over directions and for a mole of the formula as it's written. A relative one has the largest as 100, and is null where symmetry forbids the line. Brackets give the direction of the field that is absorbed. Only the main shares of the kinetic energy are given."], "caution": "Some of these results are doubtful; see the notes after them.", "structure": {"cell": {"a": 15.812, "b": 4.328, "c": 11.949, "beta": 125.87}, "sites": [["Ca", "4i", 0.1178, 0, 0.4683], ["Ca", "4i", 0.2314, 0, 0.8289], ["Mg", "4i", 0.0876, 0, 0.1591], ["Mg", "4i", 0.4527, 0, 0.1828], ["As", "4i", 0.1261, 0, 0.9732], ["As", "4i", 0.3456, 0, 0.6874], ["As", "4i", 0.4174, 0, 0.3791]], "relaxed_in": "r²SCAN", "starting_structure": "a calculated one from the Alexandria database"}, "values": {"infrared_active_lines": 18, "strongest_line_cm-1": 185, "its_intensity_km_per_mol": 442, "total_intensity_km_per_mol": 2456, "highest_polar_longitudinal_frequency_cm-1": 327, "lines": [{"frequency_cm-1": 62, "symmetry": "Bg", "relative_intensity": null, "raman_active": true, "kinetic_energy": "As 76%, Ca 23%"}, {"frequency_cm-1": 79, "symmetry": "Ag", "relative_intensity": null, "raman_active": true, "kinetic_energy": "As 70%, Mg 18%"}, {"frequency_cm-1": 88, "symmetry": "Bg", "relative_intensity": null, "raman_active": true, "kinetic_energy": "As 71%, Mg 22%"}, {"frequency_cm-1": 90, "symmetry": "Bu (⊥ b)", "relative_intensity": 9, "raman_active": false, "kinetic_energy": "As 88%"}, {"frequency_cm-1": 93, "symmetry": "Au (∥ b)", "relative_intensity": 0, "raman_active": false, "kinetic_energy": "As 84%"}, {"frequency_cm-1": 99, "symmetry": "Bu (⊥ b)", "relative_intensity": 17, "raman_active": false, "kinetic_energy": "Ca 67%, As 29%"}, {"frequency_cm-1": 105, "symmetry": "Ag", "relative_intensity": null, "raman_active": true, "kinetic_energy": "As 75%"}, {"frequency_cm-1": 113, "symmetry": "Bg", "relative_intensity": null, "raman_active": true, "kinetic_energy": "As 76%"}, {"frequency_cm-1": 114, "symmetry": "Au (∥ b)", "relative_intensity": 3, "raman_active": false, "kinetic_energy": "As 53%, Ca 42%"}, {"frequency_cm-1": 117, "symmetry": "Ag", "relative_intensity": null, "raman_active": true, "kinetic_energy": "As 72%, Ca 18%"}, {"frequency_cm-1": 129, "symmetry": "Bu (⊥ b)", "relative_intensity": 1, "raman_active": false, "kinetic_energy": "As 86%"}, {"frequency_cm-1": 134, "symmetry": "Ag", "relative_intensity": null, "raman_active": true, "kinetic_energy": "Ca 77%, As 22%"}, {"frequency_cm-1": 136, "symmetry": "Bg", "relative_intensity": null, "raman_active": true, "kinetic_energy": "Ca 77%, As 20%"}, {"frequency_cm-1": 136, "symmetry": "Au (∥ b)", "relative_intensity": 31, "raman_active": false, "kinetic_energy": "Ca 48%, As 45%"}, {"frequency_cm-1": 144, "symmetry": "Ag", "relative_intensity": null, "raman_active": true, "kinetic_energy": "Ca 57%, As 37%"}, {"frequency_cm-1": 150, "symmetry": "Bu (⊥ b)", "relative_intensity": 24, "raman_active": false, "kinetic_energy": "As 75%, Ca 22%"}, {"frequency_cm-1": 159, "symmetry": "Bu (⊥ b)", "relative_intensity": 18, "raman_active": false, "kinetic_energy": "As 60%, Ca 33%"}, {"frequency_cm-1": 164, "symmetry": "Bg", "relative_intensity": null, "raman_active": true, "kinetic_energy": "Ca 78%, As 18%"}, {"frequency_cm-1": 164, "symmetry": "Ag", "relative_intensity": null, "raman_active": true, "kinetic_energy": "As 60%, Ca 37%"}, {"frequency_cm-1": 165, "symmetry": "Bu (⊥ b)", "relative_intensity": 61, "raman_active": false, "kinetic_energy": "Ca 66%, As 30%"}, {"frequency_cm-1": 171, "symmetry": "Au (∥ b)", "relative_intensity": 56, "raman_active": false, "kinetic_energy": "Ca 77%, As 19%"}, {"frequency_cm-1": 171, "symmetry": "Ag", "relative_intensity": null, "raman_active": true, "kinetic_energy": "As 63%, Ca 32%"}, {"frequency_cm-1": 185, "symmetry": "Bu (⊥ b)", "relative_intensity": 100, "raman_active": false, "kinetic_energy": "Ca 64%, As 34%"}, {"frequency_cm-1": 185, "symmetry": "Ag", "relative_intensity": null, "raman_active": true, "kinetic_energy": "As 57%, Ca 35%"}, {"frequency_cm-1": 212, "symmetry": "Ag", "relative_intensity": null, "raman_active": true, "kinetic_energy": "Ca 70%, As 15%"}, {"frequency_cm-1": 213, "symmetry": "Bu (⊥ b)", "relative_intensity": 25, "raman_active": false, "kinetic_energy": "Ca 38%, Mg 34%, As 27%"}, {"frequency_cm-1": 216, "symmetry": "Bu (⊥ b)", "relative_intensity": 13, "raman_active": false, "kinetic_energy": "Mg 59%, Ca 31%", "motion": "stretches Mg–As"}, {"frequency_cm-1": 218, "symmetry": "Ag", "relative_intensity": null, "raman_active": true, "kinetic_energy": "As 42%, Mg 37%, Ca 21%"}, {"frequency_cm-1": 236, "symmetry": "Ag", "relative_intensity": null, "raman_active": true, "kinetic_energy": "As 51%, Mg 40%"}, {"frequency_cm-1": 257, "symmetry": "Bu (⊥ b)", "relative_intensity": 43, "raman_active": false, "kinetic_energy": "Mg 78%", "motion": "stretches Mg–As"}, {"frequency_cm-1": 261, "symmetry": "Bg", "relative_intensity": null, "raman_active": true, "kinetic_energy": "Mg 74%, As 24%", "motion": "stretches Mg–As"}, {"frequency_cm-1": 265, "symmetry": "Au (∥ b)", "relative_intensity": 91, "raman_active": false, "kinetic_energy": "Mg 77%, As 22%", "motion": "stretches Mg–As"}, {"frequency_cm-1": 274, "symmetry": "Ag", "relative_intensity": null, "raman_active": true, "kinetic_energy": "Mg 85%", "motion": "stretches Mg–As"}, {"frequency_cm-1": 285, "symmetry": "Au (∥ b)", "relative_intensity": 0, "raman_active": false, "kinetic_energy": "Mg 86%", "motion": "stretches Mg–As"}, {"frequency_cm-1": 286, "symmetry": "Ag", "relative_intensity": null, "raman_active": true, "kinetic_energy": "Mg 74%", "motion": "stretches Mg–As"}, {"frequency_cm-1": 286, "symmetry": "Bg", "relative_intensity": null, "raman_active": true, "kinetic_energy": "Mg 85%", "motion": "stretches Mg–As"}, {"frequency_cm-1": 291, "symmetry": "Bu (⊥ b)", "relative_intensity": 39, "raman_active": false, "kinetic_energy": "Mg 83%", "motion": "stretches Mg–As"}, {"frequency_cm-1": 318, "symmetry": "Bu (⊥ b)", "relative_intensity": 24, "raman_active": false, "kinetic_energy": "Mg 81%", "motion": "stretches Mg–As"}, {"frequency_cm-1": 337, "symmetry": "Ag", "relative_intensity": null, "raman_active": true, "kinetic_energy": "Mg 85%", "motion": "stretches Mg–As"}]}, "ground_state": {"method": "r²SCAN", "program": "dft", "energy_above_hull_meV_per_atom": 45, "magnetic_order": "none"}, "notes_on_the_results": {"notes": ["The second strongest line, at 265 cm⁻¹, is 91% as strong as the strongest, so a small error could make them change places.", "The Born charges, as means over directions and each element's atoms, are 2.40 for Ca, 1.71 for Mg and −2.74 for As. A line's dipole needn't follow from the mean Born charges, since their principal values run from −3.38 to −1.98 for As.", "The remaining notes are on the crystal's structure and ground state.", "At its size, the gap in r²SCAN is typically 20 to 40% too narrow, by our tests, and can be under half the real one."]}, "run_times": {"this_property": ["r²SCAN DFPT Γ-point phonons, permittivity and Born charges with their ground state (14 atoms, 81 k-points, 375-point k-mesh for the density and further k-points of its own for the field's response): 5.1 min on 16 vCPUs (Intel Xeon)."]}}